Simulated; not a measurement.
{"formula": "Na3MoO4Cl", "space_group": "P4/nmm", "property": "relaxed structure and ground state", "method": {"name": "vdW-DF2", "program": "VASP 6.6.1", "in_general": "The crystal is relaxed with density functional theory in VASP, a plane-wave PAW code, using vdW-DF2, a nonlocal van der Waals functional, with spin. DFT starts from a learned potential's guess (PET-MAD or PET-OMat) where that lies near the starting structure, and from the starting structure too where the guess goes far. A few collinear magnetic orders are tried wherever a moment survives, and the relaxation keeps the starting symmetry unless such an order lowers it. All this is at 0 K, for perfectly ordered crystals, without zero-point energy, spin–orbit coupling or a Hubbard U. VASP gives the energies, forces and stresses, and our own optimiser moves the atoms and the cell, with the stress corrected for the finite cutoff."}, "values": {"volume_Å3_per_atom": 17.15, "density_g_per_cm3": 2.84, "formation_energy_eV_per_atom": -2.355, "band_gap_eV": 4.02, "least_direct_gap_eV": 4.05, "magnetic_order": "none"}, "structure": {"origin_choice": 2, "cell": {"a": 7.573, "c": 5.384}, "sites": [["Na", "2c", 0.25, 0.25, 0.3568], ["Na", "4d", 0, 0, 0], ["Mo", "2b", 0.75, 0.25, 0.5], ["O", "8i", 0.25, 0.5597, 0.2977], ["Cl", "2c", 0.25, 0.25, 0.84]], "relaxed_in": "vdW-DF2", "starting_structure": "a measured one from the Crystallography Open Database", "before_relaxation": {"space_group": "P4/nmm", "origin_choice": 2, "cell": {"a": 7.494, "c": 5.341}, "sites": [["Na", "2c", 0.25, 0.25, 0.3642], ["Na", "4d", 0, 0, 0], ["Mo", "2b", 0.75, 0.25, 0.5], ["O", "8i", 0.25, 0.5616, 0.3025], ["Cl", "2c", 0.25, 0.25, 0.8478]]}}, "measured": ["Measured at an unlisted temperature: a = 7.494 Å and c = 5.341 Å (Han et al., Journal of Solid State Chemistry, 2016; COD 1561543). The relaxed volume is 2.9% larger. In the measured cell, the relaxed fractional coordinates put every atom within 0.05 Å of its measured place."], "notes_on_the_results": {"notes": ["Relaxed Na₃MoO₄Cl: space group P4/nmm, 18 atoms in the primitive cell, 17.15 Å³ per atom, 2.84 g/cm³", "Neighbours: Na1 has 4 O at 2.37 Å and 2 Cl at 2.60 and 2.78 Å [NaO₄Cl₂ octahedron, angles 82 to 98°]. Na2 has 4 O at 2.52 Å and 2 Cl at 2.81 Å [NaO₄Cl₂ octahedron, angles 79 to 101°]. Mo has 4 O at 1.81 Å [MoO₄ tetrahedron]. O has 1 Mo at 1.81 Å and 3 Na (1 at 2.37 and 2 at 2.52 Å). Cl has 6 Na (1 at 2.60, 1 at 2.78 and 4 at 2.81 Å). The shortest Na–Na distance is 3.30 Å and Na–Mo 3.80 Å.", "Formation energy: −2.355 eV per atom, from bcc Na (space group Im-3m), bcc Mo (space group Im-3m), O₂ molecules and Cl₂ molecules.", "Magnetism: no moments survive from a start with parallel spins.", "Band gap (vdW-DF2): 4.02 eV, indirect, from A to Γ. The least direct gap is 4.05 eV, at Γ."]}, "run_times": {"this_calculation": ["VASP, vdW-DF2 single point, 2 runs (18 atoms): 42 s (16 k-points, spin-polarised, light settings) and 56 s (72 k-points) on 32 vCPUs.", "The learned potential PET-OMat, finite-difference Hessian to precondition DFT's relaxation (18 atoms): 9 s on 4 vCPUs (AMD EPYC).", "VASP, vdW-DF2 relaxation (18 atoms, 16 k-points, 4 steps): 3.2 min on 32 vCPUs (AMD EPYC).", "VASP, vdW-DF2 single point with band energies (18 atoms, 45 k-points, bands at 61 k-points): 1.8 min on 32 vCPUs (AMD EPYC).", "Together these used 3.6 vCPU-hours."]}}